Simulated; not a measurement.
{"formula": "LiYMo3O8", "space_group": "P3m1", "property": "a calculation that gave no result", "of": {"calculation": "magnetocrystalline anisotropy", "settings": {"functional": "r2SCAN", "self-consistent": false}}, "method": {"name": "magnetocrystalline anisotropy, for the crystal as relaxed in r²SCAN+U (U = 2.7 eV on Mo)", "program": "our DFT code"}, "notes": ["The remaining notes are on the crystal's structure and ground state.", "In r²SCAN+U, our DFT code puts Mo₂O₃, of which our lists have no measured sample, 0.2 eV per Mo below a mixture of Mo and MoO₂, with the metal at its fitted energy. VASP, whose U acts on other orbitals, puts it 0.1 eV above. So the energy of a reaction in which trivalent Mo changes its valence is unsure by a few tenths of an eV per Mo, which can bear on the energy above the hull.", "The gap in r²SCAN+U may be too narrow, but a U on Mo or W can also open a gap in a crystal that is really a metal.", "r²SCAN+U can choose the wrong magnetic order, or give one to a crystal that really has none."], "caution": "The crystal's structure or ground state is in some doubt; see the notes after the results.", "structure": {"cell": {"a": 6.094, "c": 4.976}, "sites": [["Li", "1a", 0, 0, 0], ["Y", "1b", "1/3", "2/3", 0.0587], ["Mo", "3d", 0.829, 0.171, 0.563], ["O", "1a", 0, 0, 0.3525], ["O", "1c", "2/3", "1/3", 0.7939], ["O", "3d", 0.1529, 0.8471, 0.7958], ["O", "3d", 0.5035, 0.4965, 0.3552]], "relaxed_in": "r²SCAN+U (U = 2.7 eV on Mo)", "starting_structure": "a calculated one from the Materials Project"}, "ground_state": {"method": "r²SCAN+U", "program": "our DFT code", "energy_above_hull_meV_per_atom": 83, "magnetic_order": "antiferromagnetic", "kind_of_order_is_decided_in_this_method": false}, "notes_on_the_results": {"notes": ["The anisotropy is not settled, since second variation couldn't be solved, and self-consistent runs alone aren't made for an order of so low a symmetry. The finest k-mesh has 60 points, with a smearing of 0.05 eV.", "The remaining notes are on the crystal's structure and ground state.", "Started from a learned potential's guess instead, DFT relaxes the crystal into another form, with space group P3m1 and 11.54 Å³ per atom, which is 3 meV per atom lower.", "In its magnetic order, a distortion strains the crystal by up to 0.9% and shifts atoms by up to 0.06 Å, which is averaged out in the structure that is given.", "A U works against bonds between atoms of Mo or W, and favours moments in their place: in our tests with r²SCAN, it removed the pairs of MoO₂'s measured structure, and took the real La₂Mo₂O₇ from 9 to 67 meV per atom above the hull. Here such atoms have moments and lie near enough to bond, so those moments, the structure and any gap may be false, and the crystal may seem more stable than it is."]}, "run_times": {"this_calculation": ["Our DFT code, r²SCAN single point with force-theorem magnetic anisotropy, stopped by an error (26 atoms, 32 k-points, spin-polarised): 2.3 min on 16 vCPUs (AMD EPYC).", "Our DFT code, r²SCAN single point, 2 runs (26 atoms, spin-polarised): 39 s (32 k-points) and 89 s (60 k-points) on 16 vCPUs (AMD EPYC).", "pymatgen, Ewald sums of magnetic dipoles: 1 s on 4 vCPUs (Intel Xeon).", "Together these used 71 vCPU-minutes."]}}